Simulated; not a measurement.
{"formula": "CsNaIrCl6", "space_group": "P312", "property": "refractive index and optical absorption", "method": {"name": "r²SCAN+rVV10 by independent particles, moved to HSE06's gap, without excitons, local fields, phonons or spin–orbit coupling", "program": "dft", "known_error": "We have no test on magnets, and in our tests on 54 other crystals with direct gaps over 1.2 eV, it missed the refractive index measured below the gap by 3% on average."}, "notes": ["Spin–orbit coupling, which is left out, may change the gap and this spectrum.", "The onsets share the error of HSE06's gap. In our one test on a magnet of a 4d or 5d metal HSE06's gap was about 2 eV wider than the measured one, and in 44 magnetic insulators of 3d metals it missed by 0.7 eV on average.", "The remaining notes are on the crystal's structure and ground state.", "Without a U, the gap in r²SCAN+rVV10 of a compound with moments on an open d shell can be several times too narrow.", "The magnetic orders were compared without spin–orbit coupling, which is strong on Ir, and can change which is lowest.", "r²SCAN+rVV10 can choose the wrong magnetic order, or give one to a crystal that really has none."], "caution": "Some of these results are doubtful; see the notes after them.", "structure": {"cell": {"a": 6.693, "c": 7.473}, "sites": [["Cs", "1a", 0, 0, 0], ["Na", "1d", "1/3", "2/3", 0.5], ["Ir", "1f", "2/3", "1/3", 0.5], ["Cl", "6l", 0.3846, 0.0471, 0.68]], "relaxed_in": "r²SCAN+rVV10", "starting_structure": "a calculated one from the Alexandria database"}, "values": {"refractive_index_at_long_wavelengths": 1.84, "electronic_permittivity": 3.37, "refractive_index_at_589_nm": 1.8, "refractive_index_at_589_nm_by_polarisation": {"across c": 1.76, "along c": 1.88}, "birefringence_at_long_wavelengths": 0.105, "birefringence_at_589_nm": 0.157, "abbe_number": null, "onset_of_direct_absorption_at_1_per_μm_eV": 1.48, "onset_above_band_gap_eV": 0.06, "onset_of_direct_absorption_at_10_per_μm_eV": 1.54, "direct_absorption_at_589_nm_per_μm": 0, "efficiency_of_an_ideal_solar_cell_0.5_μm_thick_by_direct_absorption_percent": 21.7}, "ground_state": {"method": "r²SCAN+rVV10", "program": "dft", "energy_above_hull_meV_per_atom": 86, "magnetic_order": "antiferromagnetic"}, "notes_on_the_results": {"notes": ["Every transition is moved up by 1.14 eV, which makes the least direct gap 1.43 eV, as in HSE06. That is also its band gap, to within 0.02 eV.", "The transition across r²SCAN+rVV10's least direct gap is forbidden or nearly so: its Kane energy 2|p|²/m is under 0.01 eV. No transition at that point up to 3.0 eV higher has a mean Kane energy of 1 eV.", "Some polarisation reaches 1 per μm at 1.46 eV, but from 1.96 to 2.23 eV none does, and only at 2.25 eV do they all. By axis, it is first reached at 1.47 eV across c and 1.53 eV along c. In between, the strongest absorption falls back to 0.00 per μm, at 2.11 eV.", "Up to 8 eV, the mean ε₂, smoothed by 0.1 eV, has 6 peaks, of which the lowest in energy and the most prominent are 1.3 at 1.6 eV, 2.4 at 3.2 eV, 4.5 at 5.6 eV and 8.8 at 7.2 eV.", "The mean index rises by 0.4420 from 656 to 486 nm, for an Abbe number of 1.8, which doesn't count, since the crystal absorbs at or near those wavelengths.", "Sunlight (AM1.5G) offers 32.0 mA/cm² above the band gap of 1.42 eV, of which a film 500 nm thick on a mirror, with no reflection at its front, absorbs 21.2. With only the radiative loss of a perfect absorber with that gap, a film's efficiency would be 21.7%. That is as uncertain as the absorption near the edge.", "The shift exceeds the gap that it corrects, so the strength of the absorption near the edge is uncertain. Where that absorption is strong, the index is uncertain too, even at long wavelengths. In a magnet one shift for all transitions is crude, and those within an ion's own shell, which colour many such crystals, are missing. If p, d or f levels of Ir form a band edge, spin–orbit coupling mixes them, which can brighten a weak or forbidden transition, though not one that parity forbids, and can shrink the spread between polarisations.", "The order of its spins splits polarisations that the given structure makes alike, so the spread of the onsets is unsure, and the birefringence may owe something to that order.", "A weaker band lies below the main absorption, and the onset at 1 per μm may be either's.", "The remaining notes are on the crystal's structure and ground state.", "Spin–orbit coupling takes the ground state's largest spin moment from 0.55 to 0.32 μB."]}, "run_times": {"this_property": ["HSE06 single point with band energies (18 atoms, 12 k-points, bands at 3 k-points, spin-polarised): 2.0 min on 16 vCPUs (Intel Xeon).", "r²SCAN+rVV10 single point with independent-particle optics (18 atoms, 256 k-points, 187 bands, k·p interpolation between the k-points, spin-polarised): 6.6 min on 16 vCPUs (Intel Xeon).", "r²SCAN+rVV10 single point with independent-particle optics (18 atoms, 256 k-points, 1 k-point for the optics, 34 empty bands, spin-polarised): 4.0 min on 16 vCPUs (Intel Xeon).", "Together these used 3.3 vCPU-hours."]}}